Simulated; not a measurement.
{"series": "one dangling bond's passivants (at H106, a dangling bond on Ge, backed by two Si and one Ge) in a stack of SiO₂ on relaxed Si₀.₇₅Ge₀.₂₅(001), by the passivant", "what_changes": "the passivant", "about": "These values are gathered from the members' own records, and the series may have further members that aren't given here. A pair of members is compared in the methods that have both. The methods disagree on it if two put it in opposite orders, each by more than any stated margin, and it's otherwise too close to tell if one is within that margin. Signs are counted likewise. A percentage is null where the mean size is within the margin. Agreement between methods doesn't show that they're right.", "quantities": [{"quantity": "the binding energy against the free atoms or radicals, in eV, with the Fermi level at mid-gap in Si₀.₇₅Ge₀.₂₅", "methods_and_checks": ["Plane-wave PAW DFT, with waves that fade out about a cutoff of 510 eV and end at 561, the one k-point (¼, ¼, ¼) and 0.01 eV of Gaussian smearing. The meta-GGA r²SCAN and the screened hybrid HSE06 each relaxed all the atoms, at a fixed lattice. The learned potential PET-MAD proposed the forms. Each defect is in its lowest held charge, and a group such as OH is whole unless a note says otherwise. A layer's band edges are calculated apart, in the same functional on a k-mesh, and lined up by the potential at its inner atoms. They are the bulk material's, and lack a thin layer's confinement, though a monolayer's are those of the lone sheet. A crystal's have r²SCAN's shift from spin–orbit coupling, which nothing else has, and a glass's lie in the tails of its bands. Against 10 measured activation energies of H₂'s reaction with dangling bonds and of the H's loss, with zero-point terms, HSE06 was 0.35 eV off on average (16% of their size). That missed our marks, but beat predicting no change between like cases. The others' mean misses were: HISS 0.36 eV (17%), r²SCAN 0.39 eV (18%). At the Si and Ge of a channel, its barriers counted from H₂ in the gas were on average 0.33 eV too low (21%), and its energies to free an H atom 0.48 eV too high (18%). Some of the measured barriers count from H₂ dissolved in the oxide, which could move that first error by 0.1 eV (6%) either way. Those are all in Si, SiGe, SiC or SiO₂, and no other material's, passivant's or step's energy was checked. r²SCAN's anharmonic X–H stretches were on average 2.6% from 12 measured ones, some of them on free surfaces. That failed our check, as it did no better between like cases than predicting no change. Against 10 measured levels of dangling bonds at Si and SiC under SiO₂, HSE06 was 0.58 eV off on average (28% of the gap). That failed our check, as it did no better between like cases than predicting no change. On Si its +1/0 levels were on average 0.31 eV too low (28%), and its 0/−1 levels 0.13 eV too high (12%). On SiC those of a C adatom over a second-layer C, which may not be the measured centre, were 2.01 eV too high (62%). Against 46 measured levels of main-group defects in bulk crystals, placed in the middle of such stacks' channels, HSE06 gave a value for 43, and was 0.13 eV off on average (7% of the gap). That missed our marks, but beat predicting no change between like cases. Against 24 measured levels of transition metals placed likewise, HSE06 was 0.18 eV off on average (13% of the gap). That passed our check. Against 9 measured levels in insulators, which are less surely assigned, HSE06 gave a value for 7, and was 0.54 eV off on average (8% of the insulator's calculated gap), mostly too low. That missed our marks, but beat predicting no change between like cases. Against 36 measured valence offsets at insulators, HSE06 was 0.73 eV off on average (36% of their size), mostly too low. That missed our marks, but beat predicting no change between like cases. HSE06's isotropic hyperfine couplings were a median of 22% from 9 measured ones. That missed our marks, but beat predicting no change between like cases. On SiO₂ on relaxed Si₀.₇₅Ge₀.₂₅(001): The alloy's order has two planes of pure Si and two of half Ge in turn, which a trend with depth will follow."], "members": [{"member": "Cl", "note": "At mid-gap HSE06 has the charge −1 when bare, and 0 with the passivant. The stack was built round an H atom at this site, so a larger passivant may have less room than one that was there as the insulator grew. Bare: In r²SCAN the search found a lower electronic state for charge +1, whose energy is given without a relaxation of its own.", "HSE06": 3.26, "HISS": 3.35, "r²SCAN": 3.36}, {"member": "F", "note": "At mid-gap HSE06 has the charge −1 when bare, and 0 with the passivant. The stack was built round an H atom at this site, so a larger passivant may have less room than one that was there as the insulator grew. In HSE06's charge −1 the passivant has left the defect's own atoms, and bonds to Si97. In HSE06's charge −2 the passivant has left the defect's own atoms, and bonds to Si97. Bare: In r²SCAN the search found a lower electronic state for charge +1, whose energy is given without a relaxation of its own. With the passivant: In HSE06's charge −1 and −2 every held start rebonded, so that the defect left the site at which it was made, or spread into the glass. A level to a charge that stayed includes that rearrangement, which needn't be undone when the carrier returns.", "HSE06": 4.82, "HISS": 4.93, "r²SCAN": 4.95}, {"member": "H", "note": "At mid-gap HSE06 has the charge −1 when bare, and 0 with the passivant. Bare: In r²SCAN the search found a lower electronic state for charge +1, whose energy is given without a relaxation of its own.", "HSE06": 3.24, "HISS": 3.34, "r²SCAN": 3.23}, {"member": "OH", "note": "At mid-gap HSE06 has the charge −1 when bare, and 0 with the passivant. The stack was built round an H atom at this site, so a larger passivant may have less room than one that was there as the insulator grew. In HSE06 the passivant isn't only a cap, as it also bonds to other atoms: in charge +2 and +1, Si97. Such a charge's energies aren't those of one bond. Bare: In r²SCAN the search found a lower electronic state for charge +1, whose energy is given without a relaxation of its own. With the passivant: In r²SCAN the search found a lower electronic state for charge +2, whose energy is given without a relaxation of its own. With the passivant: In HSE06's charge +2 and +1 the defect's rebonding has left Ge100 short of a bond, about 5 Å away and 1.3 Å into the Si₀.₇₅Ge₀.₂₅ from interface 1, relaxed Si₀.₇₅Ge₀.₂₅(001) under SiO₂. In charge +1 an unpaired electron is centred there. A carrier on such an atom counts as staying at the defect, but the place given and the model of the images don't follow it there. ", "HSE06": 3.84, "HISS": 3.93, "r²SCAN": 3.91}], "agreement": {"margin": 0.05, "all methods": {"on_each_member's_sign": {"agree": 4, "disagree": 0}, "on_each_pair's_order": {"agree": 5, "disagree": 0, "too_close_to_tell": 1}}, "HISS against HSE06": {"on_each_member's_sign": {"agree": 4, "disagree": 0}, "on_each_pair's_order": {"agree": 5, "disagree": 0, "too_close_to_tell": 1}, "mean_difference": 0.0975, "mean_absolute_difference_as_percent_of_the_mean_size": 2.6, "mean_absolute_difference_in_changes_between_members_as_percent_of_their_mean_size": 1.3}, "r²SCAN against HSE06": {"on_each_member's_sign": {"agree": 4, "disagree": 0}, "on_each_pair's_order": {"agree": 5, "disagree": 0, "too_close_to_tell": 1}, "mean_difference": 0.0725, "mean_absolute_difference_as_percent_of_the_mean_size": 2.0, "mean_absolute_difference_in_changes_between_members_as_percent_of_their_mean_size": 8.5}}}, {"quantity": "the energy that passivation takes up, in eV, with atoms exchanged with their elements and the Fermi level at mid-gap in Si₀.₇₅Ge₀.₂₅", "methods_and_checks": ["Plane-wave PAW DFT, with waves that fade out about a cutoff of 510 eV and end at 561, the one k-point (¼, ¼, ¼) and 0.01 eV of Gaussian smearing. The meta-GGA r²SCAN and the screened hybrid HSE06 each relaxed all the atoms, at a fixed lattice. The learned potential PET-MAD proposed the forms. Each defect is in its lowest held charge, and a group such as OH is whole unless a note says otherwise. A layer's band edges are calculated apart, in the same functional on a k-mesh, and lined up by the potential at its inner atoms. They are the bulk material's, and lack a thin layer's confinement, though a monolayer's are those of the lone sheet. A crystal's have r²SCAN's shift from spin–orbit coupling, which nothing else has, and a glass's lie in the tails of its bands. Against 10 measured activation energies of H₂'s reaction with dangling bonds and of the H's loss, with zero-point terms, HSE06 was 0.35 eV off on average (16% of their size). That missed our marks, but beat predicting no change between like cases. The others' mean misses were: HISS 0.36 eV (17%), r²SCAN 0.39 eV (18%). At the Si and Ge of a channel, its barriers counted from H₂ in the gas were on average 0.33 eV too low (21%), and its energies to free an H atom 0.48 eV too high (18%). Some of the measured barriers count from H₂ dissolved in the oxide, which could move that first error by 0.1 eV (6%) either way. Those are all in Si, SiGe, SiC or SiO₂, and no other material's, passivant's or step's energy was checked. r²SCAN's anharmonic X–H stretches were on average 2.6% from 12 measured ones, some of them on free surfaces. That failed our check, as it did no better between like cases than predicting no change. Against 10 measured levels of dangling bonds at Si and SiC under SiO₂, HSE06 was 0.58 eV off on average (28% of the gap). That failed our check, as it did no better between like cases than predicting no change. On Si its +1/0 levels were on average 0.31 eV too low (28%), and its 0/−1 levels 0.13 eV too high (12%). On SiC those of a C adatom over a second-layer C, which may not be the measured centre, were 2.01 eV too high (62%). Against 46 measured levels of main-group defects in bulk crystals, placed in the middle of such stacks' channels, HSE06 gave a value for 43, and was 0.13 eV off on average (7% of the gap). That missed our marks, but beat predicting no change between like cases. Against 24 measured levels of transition metals placed likewise, HSE06 was 0.18 eV off on average (13% of the gap). That passed our check. Against 9 measured levels in insulators, which are less surely assigned, HSE06 gave a value for 7, and was 0.54 eV off on average (8% of the insulator's calculated gap), mostly too low. That missed our marks, but beat predicting no change between like cases. Against 36 measured valence offsets at insulators, HSE06 was 0.73 eV off on average (36% of their size), mostly too low. That missed our marks, but beat predicting no change between like cases. HSE06's isotropic hyperfine couplings were a median of 22% from 9 measured ones. That missed our marks, but beat predicting no change between like cases. On SiO₂ on relaxed Si₀.₇₅Ge₀.₂₅(001): The alloy's order has two planes of pure Si and two of half Ge in turn, which a trend with depth will follow."], "members": [{"member": "Cl", "note": "At mid-gap HSE06 has the charge −1 when bare, and 0 with the passivant. The stack was built round an H atom at this site, so a larger passivant may have less room than one that was there as the insulator grew. Bare: In r²SCAN the search found a lower electronic state for charge +1, whose energy is given without a relaxation of its own.", "HSE06": -1.95, "HISS": -2.14, "r²SCAN": -2.06}, {"member": "F", "note": "At mid-gap HSE06 has the charge −1 when bare, and 0 with the passivant. The stack was built round an H atom at this site, so a larger passivant may have less room than one that was there as the insulator grew. In HSE06's charge −1 the passivant has left the defect's own atoms, and bonds to Si97. In HSE06's charge −2 the passivant has left the defect's own atoms, and bonds to Si97. Bare: In r²SCAN the search found a lower electronic state for charge +1, whose energy is given without a relaxation of its own. With the passivant: In HSE06's charge −1 and −2 every held start rebonded, so that the defect left the site at which it was made, or spread into the glass. A level to a charge that stayed includes that rearrangement, which needn't be undone when the carrier returns.", "HSE06": -4.04, "HISS": -4.28, "r²SCAN": -4.09}, {"member": "H", "note": "At mid-gap HSE06 has the charge −1 when bare, and 0 with the passivant. Bare: In r²SCAN the search found a lower electronic state for charge +1, whose energy is given without a relaxation of its own.", "HSE06": -0.98, "HISS": -1.08, "r²SCAN": -0.89}, {"member": "N in place of the Ge", "note": "At mid-gap HSE06 has the charge −1 when bare, and 0 with the passivant. Bare: In r²SCAN the search found a lower electronic state for charge +1, whose energy is given without a relaxation of its own.", "HSE06": -0.59, "HISS": -0.59, "r²SCAN": -0.61}, {"member": "OH", "note": "At mid-gap HSE06 has the charge −1 when bare, and 0 with the passivant. The stack was built round an H atom at this site, so a larger passivant may have less room than one that was there as the insulator grew. In HSE06 the passivant isn't only a cap, as it also bonds to other atoms: in charge +2 and +1, Si97. Such a charge's energies aren't those of one bond. Bare: In r²SCAN the search found a lower electronic state for charge +1, whose energy is given without a relaxation of its own. With the passivant: In r²SCAN the search found a lower electronic state for charge +2, whose energy is given without a relaxation of its own. With the passivant: In HSE06's charge +2 and +1 the defect's rebonding has left Ge100 short of a bond, about 5 Å away and 1.3 Å into the Si₀.₇₅Ge₀.₂₅ from interface 1, relaxed Si₀.₇₅Ge₀.₂₅(001) under SiO₂. In charge +1 an unpaired electron is centred there. A carrier on such an atom counts as staying at the defect, but the place given and the model of the images don't follow it there. ", "HSE06": -3.45, "HISS": -3.7, "r²SCAN": -3.46}], "agreement": {"margin": 0.05, "all methods": {"on_each_member's_sign": {"agree": 5, "disagree": 0}, "on_each_pair's_order": {"agree": 10, "disagree": 0}}, "HISS against HSE06": {"on_each_member's_sign": {"agree": 5, "disagree": 0}, "on_each_pair's_order": {"agree": 10, "disagree": 0}, "mean_difference": -0.156, "mean_absolute_difference_as_percent_of_the_mean_size": 7.1, "mean_absolute_difference_in_changes_between_members_as_percent_of_their_mean_size": 6.8}, "r²SCAN against HSE06": {"on_each_member's_sign": {"agree": 5, "disagree": 0}, "on_each_pair's_order": {"agree": 10, "disagree": 0}, "mean_difference": -0.02, "mean_absolute_difference_as_percent_of_the_mean_size": 2.5, "mean_absolute_difference_in_changes_between_members_as_percent_of_their_mean_size": 4.7}}}, {"quantity": "the level 0/−1 with the passivant, in eV over the valence edge of Si₀.₇₅Ge₀.₂₅", "methods_and_checks": ["Plane-wave PAW DFT, with waves that fade out about a cutoff of 510 eV and end at 561, the one k-point (¼, ¼, ¼) and 0.01 eV of Gaussian smearing. The meta-GGA r²SCAN and the screened hybrid HSE06 each relaxed all the atoms, at a fixed lattice. The learned potential PET-MAD proposed the forms. Each defect is in its lowest held charge, and a group such as OH is whole unless a note says otherwise. A layer's band edges are calculated apart, in the same functional on a k-mesh, and lined up by the potential at its inner atoms. They are the bulk material's, and lack a thin layer's confinement, though a monolayer's are those of the lone sheet. A crystal's have r²SCAN's shift from spin–orbit coupling, which nothing else has, and a glass's lie in the tails of its bands. Against 10 measured activation energies of H₂'s reaction with dangling bonds and of the H's loss, with zero-point terms, HSE06 was 0.35 eV off on average (16% of their size). That missed our marks, but beat predicting no change between like cases. The others' mean misses were: HISS 0.36 eV (17%), r²SCAN 0.39 eV (18%). At the Si and Ge of a channel, its barriers counted from H₂ in the gas were on average 0.33 eV too low (21%), and its energies to free an H atom 0.48 eV too high (18%). Some of the measured barriers count from H₂ dissolved in the oxide, which could move that first error by 0.1 eV (6%) either way. Those are all in Si, SiGe, SiC or SiO₂, and no other material's, passivant's or step's energy was checked. r²SCAN's anharmonic X–H stretches were on average 2.6% from 12 measured ones, some of them on free surfaces. That failed our check, as it did no better between like cases than predicting no change. Against 10 measured levels of dangling bonds at Si and SiC under SiO₂, HSE06 was 0.58 eV off on average (28% of the gap). That failed our check, as it did no better between like cases than predicting no change. On Si its +1/0 levels were on average 0.31 eV too low (28%), and its 0/−1 levels 0.13 eV too high (12%). On SiC those of a C adatom over a second-layer C, which may not be the measured centre, were 2.01 eV too high (62%). Against 46 measured levels of main-group defects in bulk crystals, placed in the middle of such stacks' channels, HSE06 gave a value for 43, and was 0.13 eV off on average (7% of the gap). That missed our marks, but beat predicting no change between like cases. Against 24 measured levels of transition metals placed likewise, HSE06 was 0.18 eV off on average (13% of the gap). That passed our check. Against 9 measured levels in insulators, which are less surely assigned, HSE06 gave a value for 7, and was 0.54 eV off on average (8% of the insulator's calculated gap), mostly too low. That missed our marks, but beat predicting no change between like cases. Against 36 measured valence offsets at insulators, HSE06 was 0.73 eV off on average (36% of their size), mostly too low. That missed our marks, but beat predicting no change between like cases. HSE06's isotropic hyperfine couplings were a median of 22% from 9 measured ones. That missed our marks, but beat predicting no change between like cases. On SiO₂ on relaxed Si₀.₇₅Ge₀.₂₅(001): The alloy's order has two planes of pure Si and two of half Ge in turn, which a trend with depth will follow."], "members": [{"member": "F", "note": "In HSE06 these two charges are never the lowest together. The stack was built round an H atom at this site, so a larger passivant may have less room than one that was there as the insulator grew. In HSE06's charge −1 the passivant has left the defect's own atoms, and bonds to Si97. In HSE06's charge −2 the passivant has left the defect's own atoms, and bonds to Si97. Bare: In r²SCAN the search found a lower electronic state for charge +1, whose energy is given without a relaxation of its own. With the passivant: In HSE06's charge −1 and −2 every held start rebonded, so that the defect left the site at which it was made, or spread into the glass. A level to a charge that stayed includes that rearrangement, which needn't be undone when the carrier returns.", "HSE06": 1.73, "HISS": 2.03, "TASK": 1.62, "r²SCAN": 1.38}, {"member": "N in place of the Ge", "note": "In HSE06 these two charges are never the lowest together. Bare: In r²SCAN the search found a lower electronic state for charge +1, whose energy is given without a relaxation of its own.", "HSE06": 1.39, "HISS": 1.62, "TASK": 1.13, "r²SCAN": 1.03}], "agreement": {"margin": 0.05, "HISS against HSE06": {"on_each_member's_sign": {"agree": 2, "disagree": 0}, "on_each_pair's_order": {"agree": 1, "disagree": 0}, "mean_difference": 0.265, "mean_absolute_difference_as_percent_of_the_mean_size": 17.0, "mean_absolute_difference_in_changes_between_members_as_percent_of_their_mean_size": 20.6}, "TASK against HSE06": {"on_each_member's_sign": {"agree": 2, "disagree": 0}, "on_each_pair's_order": {"agree": 1, "disagree": 0}, "mean_difference": -0.185, "mean_absolute_difference_as_percent_of_the_mean_size": 11.9, "mean_absolute_difference_in_changes_between_members_as_percent_of_their_mean_size": 44.1}, "r²SCAN against HSE06": {"on_each_member's_sign": {"agree": 2, "disagree": 0}, "on_each_pair's_order": {"agree": 1, "disagree": 0}, "mean_difference": -0.355, "mean_absolute_difference_as_percent_of_the_mean_size": 22.8, "mean_absolute_difference_in_changes_between_members_as_percent_of_their_mean_size": 2.9}}}, {"quantity": "the level 0/−2 with the passivant, in eV over the valence edge of Si₀.₇₅Ge₀.₂₅", "methods_and_checks": ["Plane-wave PAW DFT, with waves that fade out about a cutoff of 510 eV and end at 561, the one k-point (¼, ¼, ¼) and 0.01 eV of Gaussian smearing. The meta-GGA r²SCAN and the screened hybrid HSE06 each relaxed all the atoms, at a fixed lattice. The learned potential PET-MAD proposed the forms. Each defect is in its lowest held charge, and a group such as OH is whole unless a note says otherwise. A layer's band edges are calculated apart, in the same functional on a k-mesh, and lined up by the potential at its inner atoms. They are the bulk material's, and lack a thin layer's confinement, though a monolayer's are those of the lone sheet. A crystal's have r²SCAN's shift from spin–orbit coupling, which nothing else has, and a glass's lie in the tails of its bands. Against 10 measured activation energies of H₂'s reaction with dangling bonds and of the H's loss, with zero-point terms, HSE06 was 0.35 eV off on average (16% of their size). That missed our marks, but beat predicting no change between like cases. The others' mean misses were: HISS 0.36 eV (17%), r²SCAN 0.39 eV (18%). At the Si and Ge of a channel, its barriers counted from H₂ in the gas were on average 0.33 eV too low (21%), and its energies to free an H atom 0.48 eV too high (18%). Some of the measured barriers count from H₂ dissolved in the oxide, which could move that first error by 0.1 eV (6%) either way. Those are all in Si, SiGe, SiC or SiO₂, and no other material's, passivant's or step's energy was checked. r²SCAN's anharmonic X–H stretches were on average 2.6% from 12 measured ones, some of them on free surfaces. That failed our check, as it did no better between like cases than predicting no change. Against 10 measured levels of dangling bonds at Si and SiC under SiO₂, HSE06 was 0.58 eV off on average (28% of the gap). That failed our check, as it did no better between like cases than predicting no change. On Si its +1/0 levels were on average 0.31 eV too low (28%), and its 0/−1 levels 0.13 eV too high (12%). On SiC those of a C adatom over a second-layer C, which may not be the measured centre, were 2.01 eV too high (62%). Against 46 measured levels of main-group defects in bulk crystals, placed in the middle of such stacks' channels, HSE06 gave a value for 43, and was 0.13 eV off on average (7% of the gap). That missed our marks, but beat predicting no change between like cases. Against 24 measured levels of transition metals placed likewise, HSE06 was 0.18 eV off on average (13% of the gap). That passed our check. Against 9 measured levels in insulators, which are less surely assigned, HSE06 gave a value for 7, and was 0.54 eV off on average (8% of the insulator's calculated gap), mostly too low. That missed our marks, but beat predicting no change between like cases. Against 36 measured valence offsets at insulators, HSE06 was 0.73 eV off on average (36% of their size), mostly too low. That missed our marks, but beat predicting no change between like cases. HSE06's isotropic hyperfine couplings were a median of 22% from 9 measured ones. That missed our marks, but beat predicting no change between like cases. On SiO₂ on relaxed Si₀.₇₅Ge₀.₂₅(001): The alloy's order has two planes of pure Si and two of half Ge in turn, which a trend with depth will follow."], "members": [{"member": "F", "note": "The stack was built round an H atom at this site, so a larger passivant may have less room than one that was there as the insulator grew. In HSE06's charge −1 the passivant has left the defect's own atoms, and bonds to Si97. In HSE06's charge −2 the passivant has left the defect's own atoms, and bonds to Si97. Bare: In r²SCAN the search found a lower electronic state for charge +1, whose energy is given without a relaxation of its own. With the passivant: In HSE06's charge −1 and −2 every held start rebonded, so that the defect left the site at which it was made, or spread into the glass. A level to a charge that stayed includes that rearrangement, which needn't be undone when the carrier returns.", "HSE06": 1.54, "HISS": 1.88, "TASK": 1.48, "r²SCAN": 1.22}, {"member": "N in place of the Ge", "note": "Bare: In r²SCAN the search found a lower electronic state for charge +1, whose energy is given without a relaxation of its own.", "HSE06": 1.34, "HISS": 1.57, "TASK": 1.11, "r²SCAN": 0.99}], "agreement": {"margin": 0.05, "HISS against HSE06": {"on_each_member's_sign": {"agree": 2, "disagree": 0}, "on_each_pair's_order": {"agree": 1, "disagree": 0}, "mean_difference": 0.285, "mean_absolute_difference_as_percent_of_the_mean_size": 19.8, "mean_absolute_difference_in_changes_between_members_as_percent_of_their_mean_size": 55.0}, "TASK against HSE06": {"on_each_member's_sign": {"agree": 2, "disagree": 0}, "on_each_pair's_order": {"agree": 1, "disagree": 0}, "mean_difference": -0.145, "mean_absolute_difference_as_percent_of_the_mean_size": 10.1, "mean_absolute_difference_in_changes_between_members_as_percent_of_their_mean_size": 85.0}, "r²SCAN against HSE06": {"on_each_member's_sign": {"agree": 2, "disagree": 0}, "on_each_pair's_order": {"agree": 1, "disagree": 0}, "mean_difference": -0.335, "mean_absolute_difference_as_percent_of_the_mean_size": 23.3, "mean_absolute_difference_in_changes_between_members_as_percent_of_their_mean_size": 15.0}}}, {"quantity": "the level −1/−2 with the passivant, in eV over the valence edge of Si₀.₇₅Ge₀.₂₅", "methods_and_checks": ["Plane-wave PAW DFT, with waves that fade out about a cutoff of 510 eV and end at 561, the one k-point (¼, ¼, ¼) and 0.01 eV of Gaussian smearing. The meta-GGA r²SCAN and the screened hybrid HSE06 each relaxed all the atoms, at a fixed lattice. The learned potential PET-MAD proposed the forms. Each defect is in its lowest held charge, and a group such as OH is whole unless a note says otherwise. A layer's band edges are calculated apart, in the same functional on a k-mesh, and lined up by the potential at its inner atoms. They are the bulk material's, and lack a thin layer's confinement, though a monolayer's are those of the lone sheet. A crystal's have r²SCAN's shift from spin–orbit coupling, which nothing else has, and a glass's lie in the tails of its bands. Against 10 measured activation energies of H₂'s reaction with dangling bonds and of the H's loss, with zero-point terms, HSE06 was 0.35 eV off on average (16% of their size). That missed our marks, but beat predicting no change between like cases. The others' mean misses were: HISS 0.36 eV (17%), r²SCAN 0.39 eV (18%). At the Si and Ge of a channel, its barriers counted from H₂ in the gas were on average 0.33 eV too low (21%), and its energies to free an H atom 0.48 eV too high (18%). Some of the measured barriers count from H₂ dissolved in the oxide, which could move that first error by 0.1 eV (6%) either way. Those are all in Si, SiGe, SiC or SiO₂, and no other material's, passivant's or step's energy was checked. r²SCAN's anharmonic X–H stretches were on average 2.6% from 12 measured ones, some of them on free surfaces. That failed our check, as it did no better between like cases than predicting no change. Against 10 measured levels of dangling bonds at Si and SiC under SiO₂, HSE06 was 0.58 eV off on average (28% of the gap). That failed our check, as it did no better between like cases than predicting no change. On Si its +1/0 levels were on average 0.31 eV too low (28%), and its 0/−1 levels 0.13 eV too high (12%). On SiC those of a C adatom over a second-layer C, which may not be the measured centre, were 2.01 eV too high (62%). Against 46 measured levels of main-group defects in bulk crystals, placed in the middle of such stacks' channels, HSE06 gave a value for 43, and was 0.13 eV off on average (7% of the gap). That missed our marks, but beat predicting no change between like cases. Against 24 measured levels of transition metals placed likewise, HSE06 was 0.18 eV off on average (13% of the gap). That passed our check. Against 9 measured levels in insulators, which are less surely assigned, HSE06 gave a value for 7, and was 0.54 eV off on average (8% of the insulator's calculated gap), mostly too low. That missed our marks, but beat predicting no change between like cases. Against 36 measured valence offsets at insulators, HSE06 was 0.73 eV off on average (36% of their size), mostly too low. That missed our marks, but beat predicting no change between like cases. HSE06's isotropic hyperfine couplings were a median of 22% from 9 measured ones. That missed our marks, but beat predicting no change between like cases. On SiO₂ on relaxed Si₀.₇₅Ge₀.₂₅(001): The alloy's order has two planes of pure Si and two of half Ge in turn, which a trend with depth will follow."], "members": [{"member": "F", "note": "In HSE06 these two charges are never the lowest together. The stack was built round an H atom at this site, so a larger passivant may have less room than one that was there as the insulator grew. In HSE06's charge −1 the passivant has left the defect's own atoms, and bonds to Si97. In HSE06's charge −2 the passivant has left the defect's own atoms, and bonds to Si97. Bare: In r²SCAN the search found a lower electronic state for charge +1, whose energy is given without a relaxation of its own. With the passivant: In HSE06's charge −1 and −2 every held start rebonded, so that the defect left the site at which it was made, or spread into the glass. A level to a charge that stayed includes that rearrangement, which needn't be undone when the carrier returns.", "HSE06": 1.34, "HISS": 1.72, "TASK": 1.34, "r²SCAN": 1.06}, {"member": "N in place of the Ge", "note": "In HSE06 these two charges are never the lowest together. Bare: In r²SCAN the search found a lower electronic state for charge +1, whose energy is given without a relaxation of its own.", "HSE06": 1.29, "HISS": 1.53, "TASK": 1.1}]}]}